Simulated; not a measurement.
{"material": "amorphous Al₀.₉Be₀.₁O₀.₈₈N₀.₃₈ on GaN", "family": "amorphous insulators on GaN and silicon carbide", "design": {"channel": "GaN", "host": "Al", "guest": "Be", "share": 0.1, "nitrogen": 0.3}, "what": "one periodic stack of amorphous Al₀.₉Be₀.₁O₀.₈₈N₀.₃₈ and GaN(0001), with two interfaces", "formula": "Al56Be6Ga120H18N146O60", "method": "Quenched from the melt with the learned potential PET-MAD, and partly relaxed in r²SCAN with the channel's inner planes held. The barriers use this stack's line-up, HSE06 edges for the channel, and dielectric-dependent PBE0 edges for the vibrating glass. The channel is two mirrored halves, whose backs are capped with hydrogen and face each other across a gap.", "check_against_measurements": {"summary": "Barriers for holes were compared with 18 photoemission values from three groups, mostly of simple oxides on GaN. A change of insulator within one group's values was 0.63 eV off, against 1.03 eV for predicting no change, but among the metal oxides alone it was hardly better than predicting no change. Barriers for electrons failed the same check (1.6 eV off, no better than no change), and oxynitrides, the interface's own dipole and the other properties are unchecked.", "properties": {"barrier for holes": {"bar": "missed, with an error in a change of 0.63 eV, where 0.5 was allowed and predicting no change gives 1.03", "least_change_taken_as_resolved": "0.65 eV"}}, "failed": {"barrier for electrons": "an error in a change of 1.63 eV, against a bar of 0.50 and 1.60 for predicting no change"}}, "known_limit": "Against 12 measured cases on GaN and SiC, ten of this method's conduction edges were within about 0.8 eV, as often high as low. MgO's was about 3 eV too low, and that of an oxide of Al and Ti 1.5 eV too high. So a change in the barrier for electrons between insulators was no better than predicting none.", "caveats": ["By our own rule, a cell is partly crystallised if its cations' strongest Bragg peak is over half a perfect crystal's. Glassy ones have 0.15 to 0.4 of it, and some lie between.", "The hybrid's gaps of these glasses can miss those of real films by about 2 eV either way. Silica's is 9.9 eV against a measured 8.9 (Afanas'ev and Stesmans, 2000), and MgO's barriers on GaN are 2.3 eV for holes and 0.1 for electrons, against a measured 1.2 and 2.8 (Supardan and colleagues, 2019)."], "against_photoemission": "This very pair wasn't compared. In the check's Al₂O₃ on GaN, the insulator's conduction edge over the channel's valence edge is 0.13 eV above the median of 3 series of measurements (whose values span 0.8 eV), and the barrier for holes is within 0.1 eV of the median of 2 series of measurements (whose values span 0.8 eV). Nitrogen moves the valence edge, and this design may miss by another amount.", "quench_ps": 13.8, "partly_crystallised": false, "strongest_bragg_peak_of_the_cations": 0.291, "barriers_ev": {"electrons": 1.794, "holes": 0.739}, "r2scan_gap_at_one_k_point_ev": 1.273, "largest_force_left_ev_angstrom": 0.047, "structure_from_learned_potential": {"lattice_angstrom": [[9.567, 5.524, 0.0], [-9.567, 5.524, 0.0], [0.0, 0.0, 45.894]], "sites_fractional": [["Ga", 0.0044, 0.5064, 0.6125], ["Ga", 0.1654, 0.8339, 0.6095], ["Ga", 0.9963, 0.9998, 0.6085], ["Ga", 0.1643, 0.3379, 0.6125], ["Ga", 0.3355, 0.6757, 0.6129], ["Ga", 0.3334, 0.1701, 0.6099], ["Ga", 0.4939, 0.5023, 0.6104], ["Ga", 0.6663, 0.8354, 0.6086], ["Ga", 0.5074, 0.0043, 0.6128], ["Ga", 0.668, 0.3417, 0.6131], ["Ga", 0.8284, 0.6673, 0.6092], ["Ga", 0.8309, 0.1735, 0.6119], ["N", 0.17, 0.6713, 0.5963], ["N", 0.3372, 0.0042, 0.598], ["N", 0.1659, 0.1703, 0.5975], ["N", 0.3286, 0.5046, 0.5981], ["N", 0.5002, 0.8377, 0.5967], ["N", 0.4984, 0.3373, 0.5979], ["N", 0.6615, 0.6653, 0.596], ["N", 0.8324, 0.0064, 0.5974], ["N", 0.6661, 0.1736, 0.5979], ["N", 0.8355, 0.5036, 0.5976], ["N", 0.9977, 0.834, 0.596], ["N", 0.9987, 0.3344, 0.5975], ["Ga", 0.1671, 0.6664, 0.5546], ["Ga", 0.3345, 0.0003, 0.555], ["Ga", 0.167, 0.1679, 0.5546], ["Ga", 0.3322, 0.5009, 0.5552], ["Ga", 0.4987, 0.8335, 0.5546], ["Ga", 0.5006, 0.3341, 0.5549], ["Ga", 0.6659, 0.6661, 0.554], ["Ga", 0.8331, 0.0016, 0.5544], ["Ga", 0.6664, 0.1675, 0.5553], ["Ga", 0.8341, 0.4999, 0.5551], ["Ga", 1.0, 0.8329, 0.5539], ["Ga", 0.9999, 0.3335, 0.5552], ["N", 0.0, 0.5, 0.5408], ["N", 0.1667, 0.8333, 0.5408], ["N", 0.0, 0.0, 0.5408], ["N", 0.1667, 0.3333, 0.5408], ["N", 0.3333, 0.6667, 0.5408], ["N", 0.3333, 0.1667, 0.5408], ["N", 0.5, 0.5, 0.5408], ["N", 0.6667, 0.8333, 0.5408], ["N", 0.5, 0.0, 0.5408], ["N", 0.6667, 0.3333, 0.5408], ["N", 0.8333, 0.6667, 0.5408], ["N", 0.8333, 0.1667, 0.5408], ["Ga", 0.0, 0.5, 0.4982], ["Ga", 0.1667, 0.8333, 0.4982], ["Ga", 0.0, 0.0, 0.4982], ["Ga", 0.1667, 0.3333, 0.4982], ["Ga", 0.3333, 0.6667, 0.4982], ["Ga", 0.3333, 0.1667, 0.4982], ["Ga", 0.5, 0.5, 0.4982], ["Ga", 0.6667, 0.8333, 0.4982], ["Ga", 0.5, 0.0, 0.4982], ["Ga", 0.6667, 0.3333, 0.4982], ["Ga", 0.8333, 0.6667, 0.4982], ["Ga", 0.8333, 0.1667, 0.4982], ["N", 0.1667, 0.6667, 0.4842], ["N", 0.3333, 1.0, 0.4842], ["N", 0.1667, 0.1667, 0.4842], ["N", 0.3333, 0.5, 0.4842], ["N", 0.5, 0.8333, 0.4842], ["N", 0.5, 0.3333, 0.4842], ["N", 0.6667, 0.6667, 0.4842], ["N", 0.8333, 1.0, 0.4842], ["N", 0.6667, 0.1667, 0.4842], ["N", 0.8333, 0.5, 0.4842], ["N", 0.0, 0.8333, 0.4842], ["N", 1.0, 0.3333, 0.4842], ["Ga", 0.1667, 0.6667, 0.4416], ["Ga", 0.3333, 1.0, 0.4416], ["Ga", 0.1667, 0.1667, 0.4416], ["Ga", 0.3333, 0.5, 0.4416], ["Ga", 0.5, 0.8333, 0.4416], ["Ga", 0.5, 0.3333, 0.4416], ["Ga", 0.6667, 0.6667, 0.4416], ["Ga", 0.8333, 1.0, 0.4416], ["Ga", 0.6667, 0.1667, 0.4416], ["Ga", 0.8333, 0.5, 0.4416], ["Ga", 0.0, 0.8333, 0.4416], ["Ga", 1.0, 0.3333, 0.4416], ["N", 0.0, 0.5, 0.4276], ["N", 0.1667, 0.8333, 0.4276], ["N", 0.0, 0.0, 0.4276], ["N", 0.1667, 0.3333, 0.4276], ["N", 0.3333, 0.6667, 0.4276], ["N", 0.3333, 0.1667, 0.4276], ["N", 0.5, 0.5, 0.4276], ["N", 0.6667, 0.8333, 0.4276], ["N", 0.5, 0.0, 0.4276], ["N", 0.6667, 0.3333, 0.4276], ["N", 0.8333, 0.6667, 0.4276], ["N", 0.8333, 0.1667, 0.4276], ["Ga", 0.0, 0.5, 0.385], ["Ga", 0.1667, 0.8333, 0.385], ["Ga", 0.0, 0.0, 0.385], ["Ga", 0.1667, 0.3333, 0.385], ["Ga", 0.3333, 0.6667, 0.385], ["Ga", 0.3333, 0.1667, 0.385], ["Ga", 0.5, 0.5, 0.385], ["Ga", 0.6667, 0.8333, 0.385], ["Ga", 0.5, 0.0, 0.385], ["Ga", 0.6667, 0.3333, 0.385], ["Ga", 0.8333, 0.6667, 0.385], ["Ga", 0.8333, 0.1667, 0.385], ["N", 0.1667, 0.6667, 0.371], ["N", 0.3333, 1.0, 0.371], ["N", 0.1667, 0.1667, 0.371], ["N", 0.3333, 0.5, 0.371], ["N", 0.5, 0.8333, 0.371], ["N", 0.5, 0.3333, 0.371], ["N", 0.6667, 0.6667, 0.371], ["N", 0.8333, 1.0, 0.371], ["N", 0.6667, 0.1667, 0.371], ["N", 0.8333, 0.5, 0.371], ["N", 0.0, 0.8333, 0.371], ["N", 1.0, 0.3333, 0.371], ["H", 0.3333, 1.0, 0.3488], ["H", 0.1667, 0.1667, 0.3488], ["H", 0.3333, 0.5, 0.3488], ["H", 0.5, 0.8333, 0.3488], ["H", 0.6667, 0.6667, 0.3488], ["H", 0.6667, 0.1667, 0.3488], ["H", 0.8333, 0.5, 0.3488], ["H", 0.0, 0.8333, 0.3488], ["H", 1.0, 0.3333, 0.3488], ["Ga", 0.0012, 0.5025, 0.0001], ["Ga", 0.1612, 0.8311, 0.9986], ["Ga", 0.003, 0.0025, 0.0006], ["Ga", 0.165, 0.3357, 0.001], ["Ga", 0.3347, 0.6768, 0.9991], ["Ga", 0.3335, 0.1699, 0.0022], ["Ga", 0.5015, 0.5038, 0.0028], ["Ga", 0.6638, 0.8353, 0.9973], ["Ga", 0.5034, 0.0075, 0.0018], ["Ga", 0.6684, 0.3352, 0.0037], ["Ga", 0.8287, 0.671, 0.9975], ["Ga", 0.8324, 0.1672, 0.9982], ["N", 0.1662, 0.6693, 0.0137], ["N", 0.3293, 0.9989, 0.0126], ["N", 0.1671, 0.1707, 0.0148], ["N", 0.3317, 0.5059, 0.0124], ["N", 0.5009, 0.8377, 0.0139], ["N", 0.4996, 0.3347, 0.0159], ["N", 0.6651, 0.6731, 0.0144], ["N", 0.8333, 0.0004, 0.012], ["N", 0.6703, 0.1692, 0.016], ["N", 0.8358, 0.5061, 0.0131], ["N", 0.9994, 0.8344, 0.0138], ["N", 0.9983, 0.3346, 0.014], ["Ga", 0.1669, 0.6673, 0.0564], ["Ga", 0.3323, 0.999, 0.0564], ["Ga", 0.1663, 0.1669, 0.0571], ["Ga", 0.3329, 0.5012, 0.0563], ["Ga", 0.5008, 0.8334, 0.0564], ["Ga", 0.5, 0.3334, 0.0578], ["Ga", 0.6677, 0.6688, 0.0565], ["Ga", 0.8327, 0.9998, 0.0556], ["Ga", 0.6678, 0.1667, 0.0575], ["Ga", 0.8345, 0.5021, 0.0563], ["Ga", 0.9998, 0.8329, 0.0562], ["Ga", 0.999, 0.3331, 0.0565], ["N", 0.0, 0.5, 0.0705], ["N", 0.1667, 0.8333, 0.0705], ["N", 0.0, 0.0, 0.0705], ["N", 0.1667, 0.3333, 0.0705], ["N", 0.3333, 0.6667, 0.0705], ["N", 0.3333, 0.1667, 0.0705], ["N", 0.5, 0.5, 0.0705], ["N", 0.6667, 0.8333, 0.0705], ["N", 0.5, 0.0, 0.0705], ["N", 0.6667, 0.3333, 0.0705], ["N", 0.8333, 0.6667, 0.0705], ["N", 0.8333, 0.1667, 0.0705], ["Ga", 0.0, 0.5, 0.1132], ["Ga", 0.1667, 0.8333, 0.1132], ["Ga", 0.0, 0.0, 0.1132], ["Ga", 0.1667, 0.3333, 0.1132], ["Ga", 0.3333, 0.6667, 0.1132], ["Ga", 0.3333, 0.1667, 0.1132], ["Ga", 0.5, 0.5, 0.1132], ["Ga", 0.6667, 0.8333, 0.1132], ["Ga", 0.5, 0.0, 0.1132], ["Ga", 0.6667, 0.3333, 0.1132], ["Ga", 0.8333, 0.6667, 0.1132], ["Ga", 0.8333, 0.1667, 0.1132], ["N", 0.1667, 0.6667, 0.1271], ["N", 0.3333, 1.0, 0.1271], ["N", 0.1667, 0.1667, 0.1271], ["N", 0.3333, 0.5, 0.1271], ["N", 0.5, 0.8333, 0.1271], ["N", 0.5, 0.3333, 0.1271], ["N", 0.6667, 0.6667, 0.1271], ["N", 0.8333, 1.0, 0.1271], ["N", 0.6667, 0.1667, 0.1271], ["N", 0.8333, 0.5, 0.1271], ["N", 0.0, 0.8333, 0.1271], ["N", 1.0, 0.3333, 0.1271], ["Ga", 0.1667, 0.6667, 0.1698], ["Ga", 0.3333, 1.0, 0.1698], ["Ga", 0.1667, 0.1667, 0.1698], ["Ga", 0.3333, 0.5, 0.1698], ["Ga", 0.5, 0.8333, 0.1698], ["Ga", 0.5, 0.3333, 0.1698], ["Ga", 0.6667, 0.6667, 0.1698], ["Ga", 0.8333, 1.0, 0.1698], ["Ga", 0.6667, 0.1667, 0.1698], ["Ga", 0.8333, 0.5, 0.1698], ["Ga", 0.0, 0.8333, 0.1698], ["Ga", 1.0, 0.3333, 0.1698], ["N", 0.0, 0.5, 0.1837], ["N", 0.1667, 0.8333, 0.1837], ["N", 0.0, 0.0, 0.1837], ["N", 0.1667, 0.3333, 0.1837], ["N", 0.3333, 0.6667, 0.1837], ["N", 0.3333, 0.1667, 0.1837], ["N", 0.5, 0.5, 0.1837], ["N", 0.6667, 0.8333, 0.1837], ["N", 0.5, 0.0, 0.1837], ["N", 0.6667, 0.3333, 0.1837], ["N", 0.8333, 0.6667, 0.1837], ["N", 0.8333, 0.1667, 0.1837], ["Ga", 0.0, 0.5, 0.2264], ["Ga", 0.1667, 0.8333, 0.2264], ["Ga", 0.0, 0.0, 0.2264], ["Ga", 0.1667, 0.3333, 0.2264], ["Ga", 0.3333, 0.6667, 0.2264], ["Ga", 0.3333, 0.1667, 0.2264], ["Ga", 0.5, 0.5, 0.2264], ["Ga", 0.6667, 0.8333, 0.2264], ["Ga", 0.5, 0.0, 0.2264], ["Ga", 0.6667, 0.3333, 0.2264], ["Ga", 0.8333, 0.6667, 0.2264], ["Ga", 0.8333, 0.1667, 0.2264], ["N", 0.1667, 0.6667, 0.2403], ["N", 0.3333, 1.0, 0.2403], ["N", 0.1667, 0.1667, 0.2403], ["N", 0.3333, 0.5, 0.2403], ["N", 0.5, 0.8333, 0.2403], ["N", 0.5, 0.3333, 0.2403], ["N", 0.6667, 0.6667, 0.2403], ["N", 0.8333, 1.0, 0.2403], ["N", 0.6667, 0.1667, 0.2403], ["N", 0.8333, 0.5, 0.2403], ["N", 0.0, 0.8333, 0.2403], ["N", 1.0, 0.3333, 0.2403], ["H", 0.3333, 1.0, 0.2625], ["H", 0.1667, 0.1667, 0.2625], ["H", 0.3333, 0.5, 0.2625], ["H", 0.5, 0.8333, 0.2625], ["H", 0.6667, 0.6667, 0.2625], ["H", 0.6667, 0.1667, 0.2625], ["H", 0.8333, 0.5, 0.2625], ["H", 0.0, 0.8333, 0.2625], ["H", 1.0, 0.3333, 0.2625], ["N", 0.1607, 0.3164, 0.6554], ["Al", 0.5262, 0.5889, 0.7869], ["Al", 0.5584, 0.6887, 0.8778], ["O", 0.1833, 0.6093, 0.9056], ["Al", 0.0015, 0.3429, 0.6655], ["Be", 0.7382, 0.1518, 0.8336], ["N", 0.2122, 0.197, 0.9061], ["O", 0.6563, 0.008, 0.8161], ["Al", 0.3522, 0.1237, 0.8427], ["O", 0.3747, 0.3466, 0.6987], ["O", 0.9961, 0.89, 0.9076], ["O", 0.7042, 0.4705, 0.8569], ["O", 0.6779, 0.5823, 0.7993], ["O", 0.6419, 0.3023, 0.9638], ["Al", 0.9889, 0.8362, 0.9445], ["Al", 0.3749, 0.3821, 0.738], ["Be", 0.7068, 0.8498, 0.9286], ["O", 0.9212, 0.8653, 0.808], ["Al", 0.0254, 0.557, 0.7818], ["Al", 0.0031, 0.3388, 0.9446], ["O", 0.6573, 0.822, 0.6481], ["O", 0.9482, 0.7744, 0.8568], ["Al", 0.5128, 0.0725, 0.8104], ["O", 0.4377, 0.5081, 0.8761], ["O", 0.0195, 0.4934, 0.746], ["O", 0.7296, 0.3836, 0.7544], ["Be", 0.7793, 0.0105, 0.7242], ["Al", 0.1277, 0.4298, 0.7262], ["Al", 0.4908, 0.8797, 0.9426], ["O", 0.0963, 0.7398, 0.7918], ["Al", 0.5796, 0.2226, 0.7438], ["O", 0.0473, 0.5058, 0.9592], ["O", 0.339, 0.2026, 0.9614], ["O", 0.1807, 0.0113, 0.8538], ["N", 0.3926, 0.8491, 0.8041], ["Be", 0.8317, 0.2634, 0.885], ["Al", 0.6555, 0.5917, 0.9375], ["Al", 0.6441, 0.667, 0.6667], ["Al", 0.016, 0.9636, 0.7221], ["Al", 0.4144, 0.3205, 0.8905], ["N", 0.0924, 0.0138, 0.7604], ["O", 0.3758, 0.2888, 0.8511], ["Al", 0.9953, 0.6657, 0.7184], ["O", 0.143, 0.1064, 0.7008], ["Al", 0.0483, 0.7193, 0.8769], ["Al", 0.1773, 0.6776, 0.6654], ["N", 0.8279, 0.1954, 0.9575], ["Al", 0.2143, 0.4171, 0.7887], ["N", 0.9746, 0.8049, 0.7019], ["O", 0.1643, 0.7103, 0.7046], ["N", 0.1518, 0.3723, 0.8559], ["N", 0.5786, 0.0922, 0.7701], ["N", 0.1634, 0.6759, 0.8539], ["Al", 0.7462, 0.7479, 0.8208], ["N", 0.0454, 0.5118, 0.6517], ["Al", 0.436, 0.9039, 0.766], ["Al", 0.0055, 0.8302, 0.7781], ["O", 0.5364, 0.0356, 0.9619], ["N", 0.1918, 0.3443, 0.7511], ["O", 0.4848, 0.523, 0.6511], ["O", 0.9097, 0.4008, 0.8626], ["O", 0.8319, 0.2054, 0.653], ["O", 0.8779, 0.5099, 0.7019], ["Al", 0.5512, 0.8593, 0.6724], ["Al", 0.5097, 0.3283, 0.9493], ["O", 0.7395, 0.1129, 0.8666], ["Al", 0.2191, 0.7231, 0.816], ["Al", 0.015, 0.2292, 0.8317], ["Al", 0.2038, 0.0192, 0.8938], ["O", 0.5516, 0.7169, 0.693], ["O", 0.8206, 0.7002, 0.6491], ["O", 0.6246, 0.8418, 0.9571], ["N", 0.4741, 0.9127, 0.9048], ["Al", 0.6728, 0.1392, 0.6771], ["Be", 0.6723, 0.1821, 0.9554], ["O", 0.5999, 0.7521, 0.8043], ["O", 0.01, 0.9895, 0.6494], ["O", 0.3494, 0.7104, 0.6543], ["N", 0.67, 0.7134, 0.91], ["Be", 0.8457, 0.1306, 0.9261], ["O", 0.523, 0.4876, 0.9638], ["Al", 0.7875, 0.4065, 0.8355], ["Al", 0.7959, 0.9898, 0.8726], ["Al", 0.1481, 0.1462, 0.6631], ["O", 0.8726, 0.4974, 0.8026], ["Al", 0.0435, 0.1615, 0.7652], ["O", 0.1136, 0.2379, 0.801], ["N", 0.1631, 0.833, 0.6513], ["Al", 0.3313, 0.4485, 0.6745], ["O", 0.3064, 0.141, 0.6522], ["Al", 0.5356, 0.0866, 0.8862], ["O", 0.1204, 0.7915, 0.9571], ["Al", 0.9925, 0.8252, 0.6627], ["N", 0.9746, 0.0834, 0.8572], ["O", 0.289, 0.9296, 0.7541], ["O", 0.6827, 0.5779, 0.6966], ["N", 0.8201, 0.7006, 0.958], ["N", 0.8883, 0.6805, 0.7529], ["Al", 0.3044, 0.8631, 0.7201], ["O", 0.8856, 0.6104, 0.8992], ["O", 0.4003, 0.1397, 0.8923], ["O", 0.6945, 0.2585, 0.8991], ["N", 0.4045, 0.2258, 0.7442], ["O", 0.199, 0.8517, 0.8962], ["Al", 0.0845, 0.2273, 0.8856], ["O", 0.3347, 0.7324, 0.9591], ["Al", 0.2864, 0.0785, 0.7683], ["O", 0.3361, 0.0139, 0.699], ["O", 0.9793, 0.3311, 0.7042], ["O", 0.3608, 0.1058, 0.8039], ["Al", 0.7247, 0.436, 0.893], ["O", 0.8258, 0.8951, 0.7247], ["Al", 0.8492, 0.3649, 0.7243], ["O", 0.6844, 0.0044, 0.6969], ["N", 0.4238, 0.8095, 0.7332], ["N", 0.9654, 0.2689, 0.9071], ["Al", 0.7707, 0.5283, 0.7763], ["O", 0.4577, 0.0435, 0.8493], ["O", 0.8754, 0.2237, 0.8126], ["Al", 0.834, 0.7512, 0.888], ["O", 0.1636, 0.5441, 0.7975], ["O", 0.136, 0.3039, 0.9601], ["Al", 0.4444, 0.6647, 0.7238], ["N", 0.4911, 0.5636, 0.749], ["O", 0.282, 0.5265, 0.7041], ["Al", 0.0068, 0.9449, 0.8429], ["Al", 0.335, 0.9939, 0.6606], ["N", 0.6669, 0.2555, 0.7061], ["O", 0.6622, 0.3598, 0.652], ["O", 0.4515, 0.7489, 0.8588], ["Al", 0.3188, 0.7819, 0.8829], ["N", 0.7306, 0.8069, 0.8576], ["N", 0.5737, 0.4165, 0.9148], ["Al", 0.7941, 0.7194, 0.7209], ["Al", 0.1796, 0.1792, 0.9454], ["Al", 0.3338, 0.4222, 0.8458], ["O", 0.7888, 0.9885, 0.912], ["Al", 0.5242, 0.8335, 0.8247], ["Al", 0.3288, 0.1691, 0.707], ["N", 0.8655, 0.1215, 0.7526], ["O", 0.6631, 0.2385, 0.8241], ["Al", 0.7081, 0.4306, 0.6863], ["N", 0.5106, 0.0059, 0.6552], ["Al", 0.1677, 0.6677, 0.9414], ["Al", 0.0985, 0.4972, 0.8706], ["O", 0.0518, 0.011, 0.9607], ["O", 0.3732, 0.4817, 0.8086], ["Al", 0.7545, 0.116, 0.7825]]}, "structure_after_r2scan": {"lattice_angstrom": [[9.567, 5.524, 0.0], [-9.567, 5.524, 0.0], [0.0, 0.0, 45.894]], "sites_fractional": [["Ga", 0.0068, 0.5022, 0.6128], ["Ga", 0.1664, 0.83, 0.6097], ["Ga", 0.9975, 0.9959, 0.609], ["Ga", 0.166, 0.3335, 0.6129], ["Ga", 0.3372, 0.6728, 0.6131], ["Ga", 0.335, 0.1659, 0.6102], ["Ga", 0.4953, 0.4987, 0.6106], ["Ga", 0.6674, 0.8314, 0.609], ["Ga", 0.5098, 0.0012, 0.6129], ["Ga", 0.6697, 0.3391, 0.6132], ["Ga", 0.8297, 0.6641, 0.6095], ["Ga", 0.8323, 0.1705, 0.6121], ["N", 0.1717, 0.668, 0.5964], ["N", 0.3386, 0.0006, 0.598], ["N", 0.1674, 0.1663, 0.5976], ["N", 0.33, 0.5016, 0.5983], ["N", 0.502, 0.8345, 0.5968], ["N", 0.4993, 0.3338, 0.5979], ["N", 0.6629, 0.6621, 0.5961], ["N", 0.8336, 0.003, 0.5978], ["N", 0.668, 0.1712, 0.5979], ["N", 0.8376, 0.5011, 0.5977], ["N", 0.9991, 0.8311, 0.5961], ["N", 0.0004, 0.3306, 0.5975], ["Ga", 0.1674, 0.6662, 0.5547], ["Ga", 0.3347, 0.9999, 0.5551], ["Ga", 0.1672, 0.1676, 0.5548], ["Ga", 0.3322, 0.5007, 0.5554], ["Ga", 0.499, 0.8333, 0.5548], ["Ga", 0.5006, 0.3337, 0.5551], ["Ga", 0.666, 0.6658, 0.5541], ["Ga", 0.8333, 0.0014, 0.5548], ["Ga", 0.6667, 0.1674, 0.5554], ["Ga", 0.8344, 0.4997, 0.5553], ["Ga", 0.0, 0.8326, 0.5541], ["Ga", 0.0001, 0.3331, 0.5553], ["N", 0.0, 0.5, 0.5408], ["N", 0.1667, 0.8333, 0.5408], ["N", 0.0, 0.0, 0.5408], ["N", 0.1667, 0.3333, 0.5408], ["N", 0.3333, 0.6667, 0.5408], ["N", 0.3333, 0.1667, 0.5408], ["N", 0.5, 0.5, 0.5408], ["N", 0.6667, 0.8333, 0.5408], ["N", 0.5, 0.0, 0.5408], ["N", 0.6667, 0.3333, 0.5408], ["N", 0.8333, 0.6667, 0.5408], ["N", 0.8333, 0.1667, 0.5408], ["Ga", 0.0, 0.5, 0.4982], ["Ga", 0.1667, 0.8333, 0.4982], ["Ga", 0.0, 0.0, 0.4982], ["Ga", 0.1667, 0.3333, 0.4982], ["Ga", 0.3333, 0.6667, 0.4982], ["Ga", 0.3333, 0.1667, 0.4982], ["Ga", 0.5, 0.5, 0.4982], ["Ga", 0.6667, 0.8333, 0.4982], ["Ga", 0.5, 0.0, 0.4982], ["Ga", 0.6667, 0.3333, 0.4982], ["Ga", 0.8333, 0.6667, 0.4982], ["Ga", 0.8333, 0.1667, 0.4982], ["N", 0.1667, 0.6667, 0.4842], ["N", 0.3333, 1.0, 0.4842], ["N", 0.1667, 0.1667, 0.4842], ["N", 0.3333, 0.5, 0.4842], ["N", 0.5, 0.8333, 0.4842], ["N", 0.5, 0.3333, 0.4842], ["N", 0.6667, 0.6667, 0.4842], ["N", 0.8333, 1.0, 0.4842], ["N", 0.6667, 0.1667, 0.4842], ["N", 0.8333, 0.5, 0.4842], ["N", 0.0, 0.8333, 0.4842], ["N", 1.0, 0.3333, 0.4842], ["Ga", 0.1667, 0.6667, 0.4416], ["Ga", 0.3333, 1.0, 0.4416], ["Ga", 0.1667, 0.1667, 0.4416], ["Ga", 0.3333, 0.5, 0.4416], ["Ga", 0.5, 0.8333, 0.4416], ["Ga", 0.5, 0.3333, 0.4416], ["Ga", 0.6667, 0.6667, 0.4416], ["Ga", 0.8333, 1.0, 0.4416], ["Ga", 0.6667, 0.1667, 0.4416], ["Ga", 0.8333, 0.5, 0.4416], ["Ga", 0.0, 0.8333, 0.4416], ["Ga", 1.0, 0.3333, 0.4416], ["N", 0.0, 0.5, 0.4276], ["N", 0.1667, 0.8333, 0.4276], ["N", 0.0, 0.0, 0.4276], ["N", 0.1667, 0.3333, 0.4276], ["N", 0.3333, 0.6667, 0.4276], ["N", 0.3333, 0.1667, 0.4276], ["N", 0.5, 0.5, 0.4276], ["N", 0.6667, 0.8333, 0.4276], ["N", 0.5, 0.0, 0.4276], ["N", 0.6667, 0.3333, 0.4276], ["N", 0.8333, 0.6667, 0.4276], ["N", 0.8333, 0.1667, 0.4276], ["Ga", 0.0, 0.5, 0.385], ["Ga", 0.1667, 0.8333, 0.385], ["Ga", 0.0, 0.0, 0.385], ["Ga", 0.1667, 0.3333, 0.385], ["Ga", 0.3333, 0.6667, 0.385], ["Ga", 0.3333, 0.1667, 0.385], ["Ga", 0.5, 0.5, 0.385], ["Ga", 0.6667, 0.8333, 0.385], ["Ga", 0.5, 0.0, 0.385], ["Ga", 0.6667, 0.3333, 0.385], ["Ga", 0.8333, 0.6667, 0.385], ["Ga", 0.8333, 0.1667, 0.385], ["N", 0.1667, 0.6667, 0.371], ["N", 0.3333, 1.0, 0.371], ["N", 0.1667, 0.1667, 0.371], ["N", 0.3333, 0.5, 0.371], ["N", 0.5, 0.8333, 0.371], ["N", 0.5, 0.3333, 0.371], ["N", 0.6667, 0.6667, 0.371], ["N", 0.8333, 1.0, 0.371], ["N", 0.6667, 0.1667, 0.371], ["N", 0.8333, 0.5, 0.371], ["N", 0.0, 0.8333, 0.371], ["N", 1.0, 0.3333, 0.371], ["H", 0.3333, 1.0, 0.3488], ["H", 0.1667, 0.1667, 0.3488], ["H", 0.3333, 0.5, 0.3488], ["H", 0.5, 0.8333, 0.3488], ["H", 0.6667, 0.6667, 0.3488], ["H", 0.6667, 0.1667, 0.3488], ["H", 0.8333, 0.5, 0.3488], ["H", 0.0, 0.8333, 0.3488], ["H", 1.0, 0.3333, 0.3488], ["Ga", 0.0011, 0.4997, 0.9998], ["Ga", 0.1604, 0.8275, 0.9986], ["Ga", 0.0023, 0.9989, 0.0006], ["Ga", 0.1641, 0.3324, 0.0008], ["Ga", 0.3339, 0.6737, 0.9991], ["Ga", 0.3326, 0.1671, 0.0024], ["Ga", 0.5015, 0.501, 0.0026], ["Ga", 0.663, 0.832, 0.9973], ["Ga", 0.5027, 0.0044, 0.0016], ["Ga", 0.6677, 0.3319, 0.0036], ["Ga", 0.8279, 0.6677, 0.9975], ["Ga", 0.8321, 0.1647, 0.9981], ["N", 0.1657, 0.6664, 0.0138], ["N", 0.329, 0.9962, 0.0127], ["N", 0.1663, 0.168, 0.0149], ["N", 0.3314, 0.5031, 0.0123], ["N", 0.5002, 0.835, 0.014], ["N", 0.4993, 0.332, 0.0161], ["N", 0.6644, 0.6703, 0.0145], ["N", 0.8329, 0.9975, 0.012], ["N", 0.6697, 0.1661, 0.016], ["N", 0.8356, 0.5028, 0.0131], ["N", 0.9992, 0.8316, 0.014], ["N", 0.9983, 0.3325, 0.014], ["Ga", 0.1666, 0.6669, 0.0563], ["Ga", 0.3322, 0.9986, 0.0562], ["Ga", 0.1661, 0.1667, 0.0571], ["Ga", 0.3328, 0.5009, 0.0561], ["Ga", 0.5007, 0.8332, 0.0563], ["Ga", 0.5, 0.3332, 0.0578], ["Ga", 0.6675, 0.6685, 0.0564], ["Ga", 0.8326, 0.9994, 0.0555], ["Ga", 0.6677, 0.1663, 0.0574], ["Ga", 0.8346, 0.5017, 0.0561], ["Ga", 0.9998, 0.8326, 0.0562], ["Ga", 0.999, 0.3329, 0.0563], ["N", 0.0, 0.5, 0.0705], ["N", 0.1667, 0.8333, 0.0705], ["N", 0.0, 0.0, 0.0705], ["N", 0.1667, 0.3333, 0.0705], ["N", 0.3333, 0.6667, 0.0705], ["N", 0.3333, 0.1667, 0.0705], ["N", 0.5, 0.5, 0.0705], ["N", 0.6667, 0.8333, 0.0705], ["N", 0.5, 0.0, 0.0705], ["N", 0.6667, 0.3333, 0.0705], ["N", 0.8333, 0.6667, 0.0705], ["N", 0.8333, 0.1667, 0.0705], ["Ga", 0.0, 0.5, 0.1132], ["Ga", 0.1667, 0.8333, 0.1132], ["Ga", 0.0, 0.0, 0.1132], ["Ga", 0.1667, 0.3333, 0.1132], ["Ga", 0.3333, 0.6667, 0.1132], ["Ga", 0.3333, 0.1667, 0.1132], ["Ga", 0.5, 0.5, 0.1132], ["Ga", 0.6667, 0.8333, 0.1132], ["Ga", 0.5, 0.0, 0.1132], ["Ga", 0.6667, 0.3333, 0.1132], ["Ga", 0.8333, 0.6667, 0.1132], ["Ga", 0.8333, 0.1667, 0.1132], ["N", 0.1667, 0.6667, 0.1271], ["N", 0.3333, 1.0, 0.1271], ["N", 0.1667, 0.1667, 0.1271], ["N", 0.3333, 0.5, 0.1271], ["N", 0.5, 0.8333, 0.1271], ["N", 0.5, 0.3333, 0.1271], ["N", 0.6667, 0.6667, 0.1271], ["N", 0.8333, 1.0, 0.1271], ["N", 0.6667, 0.1667, 0.1271], ["N", 0.8333, 0.5, 0.1271], ["N", 0.0, 0.8333, 0.1271], ["N", 1.0, 0.3333, 0.1271], ["Ga", 0.1667, 0.6667, 0.1698], ["Ga", 0.3333, 1.0, 0.1698], ["Ga", 0.1667, 0.1667, 0.1698], ["Ga", 0.3333, 0.5, 0.1698], ["Ga", 0.5, 0.8333, 0.1698], ["Ga", 0.5, 0.3333, 0.1698], ["Ga", 0.6667, 0.6667, 0.1698], ["Ga", 0.8333, 1.0, 0.1698], ["Ga", 0.6667, 0.1667, 0.1698], ["Ga", 0.8333, 0.5, 0.1698], ["Ga", 0.0, 0.8333, 0.1698], ["Ga", 1.0, 0.3333, 0.1698], ["N", 0.0, 0.5, 0.1837], ["N", 0.1667, 0.8333, 0.1837], ["N", 0.0, 0.0, 0.1837], ["N", 0.1667, 0.3333, 0.1837], ["N", 0.3333, 0.6667, 0.1837], ["N", 0.3333, 0.1667, 0.1837], ["N", 0.5, 0.5, 0.1837], ["N", 0.6667, 0.8333, 0.1837], ["N", 0.5, 0.0, 0.1837], ["N", 0.6667, 0.3333, 0.1837], ["N", 0.8333, 0.6667, 0.1837], ["N", 0.8333, 0.1667, 0.1837], ["Ga", 0.0, 0.5, 0.2264], ["Ga", 0.1667, 0.8333, 0.2264], ["Ga", 0.0, 0.0, 0.2264], ["Ga", 0.1667, 0.3333, 0.2264], ["Ga", 0.3333, 0.6667, 0.2264], ["Ga", 0.3333, 0.1667, 0.2264], ["Ga", 0.5, 0.5, 0.2264], ["Ga", 0.6667, 0.8333, 0.2264], ["Ga", 0.5, 0.0, 0.2264], ["Ga", 0.6667, 0.3333, 0.2264], ["Ga", 0.8333, 0.6667, 0.2264], ["Ga", 0.8333, 0.1667, 0.2264], ["N", 0.1667, 0.6667, 0.2403], ["N", 0.3333, 1.0, 0.2403], ["N", 0.1667, 0.1667, 0.2403], ["N", 0.3333, 0.5, 0.2403], ["N", 0.5, 0.8333, 0.2403], ["N", 0.5, 0.3333, 0.2403], ["N", 0.6667, 0.6667, 0.2403], ["N", 0.8333, 1.0, 0.2403], ["N", 0.6667, 0.1667, 0.2403], ["N", 0.8333, 0.5, 0.2403], ["N", 0.0, 0.8333, 0.2403], ["N", 1.0, 0.3333, 0.2403], ["H", 0.3333, 1.0, 0.2625], ["H", 0.1667, 0.1667, 0.2625], ["H", 0.3333, 0.5, 0.2625], ["H", 0.5, 0.8333, 0.2625], ["H", 0.6667, 0.6667, 0.2625], ["H", 0.6667, 0.1667, 0.2625], ["H", 0.8333, 0.5, 0.2625], ["H", 0.0, 0.8333, 0.2625], ["H", 1.0, 0.3333, 0.2625], ["N", 0.1619, 0.3073, 0.6556], ["Al", 0.5251, 0.5737, 0.7876], ["Al", 0.5555, 0.675, 0.878], ["O", 0.1817, 0.5943, 0.9059], ["Al", 0.004, 0.3353, 0.6661], ["Be", 0.7384, 0.1377, 0.8339], ["N", 0.2101, 0.1853, 0.9063], ["O", 0.6554, 0.994, 0.8163], ["Al", 0.3473, 0.1073, 0.8428], ["O", 0.3748, 0.3347, 0.6991], ["O", 0.995, 0.8795, 0.9078], ["O", 0.7002, 0.4542, 0.8569], ["O", 0.6776, 0.5681, 0.7996], ["O", 0.6386, 0.294, 0.9642], ["Al", 0.987, 0.8289, 0.9447], ["Al", 0.3737, 0.3692, 0.7387], ["Be", 0.7044, 0.8392, 0.9289], ["O", 0.9198, 0.8515, 0.8085], ["Al", 0.0261, 0.5444, 0.7824], ["Al", 0.0022, 0.3333, 0.9443], ["O", 0.6553, 0.8117, 0.6483], ["O", 0.9453, 0.7597, 0.8574], ["Al", 0.5123, 0.0584, 0.8111], ["O", 0.4362, 0.4938, 0.8762], ["O", 0.0205, 0.4843, 0.7462], ["O", 0.7302, 0.3715, 0.7545], ["Be", 0.7781, 0.9967, 0.7248], ["Al", 0.1277, 0.4182, 0.7268], ["Al", 0.4882, 0.8709, 0.9427], ["O", 0.0957, 0.7266, 0.7923], ["Al", 0.5799, 0.2104, 0.7441], ["O", 0.046, 0.5007, 0.9592], ["O", 0.3362, 0.1963, 0.9618], ["O", 0.1775, 0.9948, 0.8547], ["N", 0.3928, 0.8374, 0.8045], ["Be", 0.8289, 0.2497, 0.8852], ["Al", 0.6545, 0.5811, 0.9373], ["Al", 0.6445, 0.6578, 0.6672], ["Al", 0.0166, 0.9518, 0.7225], ["Al", 0.4103, 0.305, 0.8911], ["N", 0.0917, 0.0002, 0.7607], ["O", 0.3713, 0.2714, 0.8518], ["Al", 0.9975, 0.6539, 0.7192], ["O", 0.1444, 0.0946, 0.7013], ["Al", 0.0442, 0.7028, 0.8772], ["Al", 0.1791, 0.6704, 0.6658], ["N", 0.8267, 0.1903, 0.9575], ["Al", 0.2138, 0.4027, 0.7892], ["N", 0.9771, 0.7936, 0.7024], ["O", 0.1662, 0.7002, 0.7047], ["N", 0.1497, 0.3582, 0.8561], ["N", 0.5786, 0.0799, 0.7703], ["N", 0.1614, 0.662, 0.8542], ["Al", 0.7446, 0.7332, 0.8213], ["N", 0.0504, 0.5043, 0.6516], ["Al", 0.4367, 0.8923, 0.7665], ["Al", 0.0049, 0.8171, 0.7787], ["O", 0.5348, 0.0281, 0.9617], ["N", 0.1905, 0.3301, 0.7515], ["O", 0.4846, 0.5141, 0.6513], ["O", 0.9078, 0.388, 0.8629], ["O", 0.834, 0.1989, 0.6532], ["O", 0.8783, 0.4996, 0.7022], ["Al", 0.5499, 0.848, 0.673], ["Al", 0.5067, 0.3195, 0.9494], ["O", 0.7404, 0.1014, 0.8668], ["Al", 0.2195, 0.7106, 0.8164], ["Al", 0.0139, 0.2145, 0.8319], ["Al", 0.1994, 0.0031, 0.8947], ["O", 0.5503, 0.705, 0.6933], ["O", 0.8219, 0.6949, 0.6493], ["O", 0.6221, 0.8345, 0.9574], ["N", 0.4704, 0.8983, 0.9049], ["Al", 0.6751, 0.1288, 0.6776], ["Be", 0.6705, 0.1754, 0.9552], ["O", 0.5976, 0.7363, 0.8049], ["O", 0.0125, 0.9822, 0.6497], ["O", 0.3529, 0.7086, 0.6545], ["N", 0.6672, 0.7026, 0.9102], ["Be", 0.8451, 0.121, 0.9266], ["O", 0.5228, 0.4799, 0.9639], ["Al", 0.7858, 0.3921, 0.8357], ["Al", 0.7941, 0.9768, 0.8732], ["Al", 0.1505, 0.1376, 0.6638], ["O", 0.872, 0.4828, 0.8028], ["Al", 0.0422, 0.1475, 0.7656], ["O", 0.1127, 0.223, 0.8014], ["N", 0.1645, 0.8257, 0.6514], ["Al", 0.333, 0.4378, 0.6752], ["O", 0.3075, 0.1321, 0.6522], ["Al", 0.5302, 0.0727, 0.8872], ["O", 0.1191, 0.7857, 0.9576], ["Al", 0.9938, 0.8172, 0.6633], ["N", 0.9732, 0.0699, 0.8578], ["O", 0.2899, 0.9178, 0.7542], ["O", 0.6842, 0.5685, 0.6968], ["N", 0.8181, 0.6938, 0.9581], ["N", 0.8883, 0.6682, 0.7532], ["Al", 0.306, 0.852, 0.7204], ["O", 0.8803, 0.596, 0.8996], ["O", 0.3957, 0.1238, 0.8942], ["O", 0.6908, 0.2441, 0.8996], ["N", 0.4052, 0.2143, 0.7448], ["O", 0.1938, 0.8337, 0.8971], ["Al", 0.0818, 0.2145, 0.8859], ["O", 0.3322, 0.7254, 0.9593], ["Al", 0.2858, 0.0651, 0.7687], ["O", 0.3383, 0.0039, 0.6992], ["O", 0.9799, 0.3213, 0.7045], ["O", 0.3582, 0.0906, 0.8043], ["Al", 0.7202, 0.4218, 0.8931], ["O", 0.8259, 0.8821, 0.7244], ["Al", 0.8491, 0.3551, 0.7248], ["O", 0.6851, 0.9928, 0.6969], ["N", 0.4254, 0.7984, 0.7335], ["N", 0.9638, 0.2579, 0.9073], ["Al", 0.7707, 0.5154, 0.7766], ["O", 0.455, 0.0317, 0.8501], ["O", 0.875, 0.2093, 0.8128], ["Al", 0.8311, 0.7385, 0.8884], ["O", 0.1643, 0.5307, 0.7978], ["O", 0.1341, 0.2972, 0.9602], ["Al", 0.4449, 0.6525, 0.7245], ["N", 0.4893, 0.55, 0.7496], ["O", 0.2819, 0.5145, 0.7046], ["Al", 0.0038, 0.9304, 0.8436], ["Al", 0.3376, 0.986, 0.661], ["N", 0.6676, 0.2452, 0.7062], ["O", 0.6649, 0.358, 0.6519], ["O", 0.4493, 0.7356, 0.8591], ["Al", 0.3165, 0.7669, 0.8831], ["N", 0.7293, 0.7942, 0.858], ["N", 0.5708, 0.405, 0.9149], ["Al", 0.7966, 0.7076, 0.7213], ["Al", 0.1771, 0.1718, 0.9454], ["Al", 0.3318, 0.4063, 0.8463], ["O", 0.7895, 0.9786, 0.9127], ["Al", 0.5236, 0.8199, 0.825], ["Al", 0.3303, 0.1578, 0.7077], ["N", 0.8645, 0.107, 0.753], ["O", 0.6626, 0.2238, 0.8244], ["Al", 0.7086, 0.4203, 0.6867], ["N", 0.5135, 0.9993, 0.6552], ["Al", 0.1666, 0.6625, 0.9408], ["Al", 0.0966, 0.4831, 0.8707], ["O", 0.0498, 0.0042, 0.9608], ["O", 0.3724, 0.464, 0.809], ["Al", 0.7541, 0.1035, 0.7827]]}, "definitions": "The barrier for holes is the channel's valence edge less the insulator's, and that for electrons is the insulator's conduction edge less the channel's. By our own rule, the glass's valence edge passes over one filled level for every 20 anions, which in oxides usually puts it 0.2 to 0.7 eV under the highest, and with nitrogen can put it further. Its conduction edge passes over up to as many empty levels that are spread over fewer than ten atoms.", "run_times": ["r²SCAN and HSE06 on the channel's crystal (4 atoms): 11 s on 16 vCPUs (Intel Xeon).", "melt, quench and vibrations of the glass with PET-MAD, 6 runs (131 atoms): 2,714 to 2,828 s each on 4 vCPUs (AMD EPYC).", "r²SCAN relaxation of the glass in the DFT code, 6 runs (131 atoms): 137 to 775 s each on 16 vCPUs (Intel Xeon).", "levels of the glass in the DFT code, once with HSE06 and twice with dielectric-dependent PBE0, 6 runs (131 atoms): 195 to 457 s each on 16 vCPUs (Intel Xeon).", "melt and quench of the insulator on the channel with PET-MAD, 10 runs (316 atoms): 913 to 2,798 s each on 16 vCPUs (AMD EPYC, Intel Xeon).", "r²SCAN relaxation of the stack in the DFT code, 10 runs (406 atoms): 286 to 985 s each on 16 vCPUs (Intel Xeon)."]}